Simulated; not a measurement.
{"formula": "Ta5CrFe4", "space_group": "P4/mmm", "property": "magnetic ground state among collinear orders", "method": {"name": "r²SCAN", "program": "dft", "known_error": "On metals of V to Ni other than oxides and halides in our tests, it told rightly whether a magnet has a net moment or is an antiferromagnet in 82 of 96, made strong magnets' net moments 14% too large on average, and gave moments to 13 of 22 that have no magnetic order. Its competing phases and elements may have used any of our builds. Put on one zero, their energies agreed within 0.13 meV per atom in nine of ten, but about one magnetic run in fifty ended in another state."}, "notes": ["The moments are spins alone, and a site's is that within a sphere whose radius is about 0.4 of its atom's shortest bond.", "A label such as Ta1 counts that element's sites, in the structure's order.", "The values with spin–orbit coupling rest on a further run, with no atom moved and the spins started along c. All the others leave it out.", "The polarisation is averaged over about 0.1 eV.", "Moments that are too large can reverse the polarisation's sign, as they do in iron.", "r²SCAN puts the magnetic metals Cr, Fe and Co too low in energy beside many of their compounds, so one that has been made can seem unstable, most of all where that element is among its competing phases.", "In our tests r²SCAN made most magnetic metals' net moments too large, a few by over half. A weak moment can be several times too large, and even a large one may not be real."], "caution": "Some of these results are doubtful; see the notes after them.", "structure": {"cell": {"a": 3.063, "c": 15.338}, "sites": [["Ta", "1a", 0, 0, 0], ["Ta", "2g", 0, 0, 0.2001], ["Ta", "2g", 0, 0, 0.4002], ["Cr", "1d", 0.5, 0.5, 0.5], ["Fe", "2h", 0.5, 0.5, 0.1004], ["Fe", "2h", 0.5, 0.5, 0.299]], "relaxed_in": "r²SCAN", "starting_structure": "a calculated one from the Alexandria database"}, "values": {"magnetic_order": "ferrimagnetic", "kind_of_order_is_decided_in_this_method": true, "net_moment_μB_per_formula_unit": 3.11, "magnetisation_T": 0.25, "site_moments_μB": {"Ta1": -0.32, "Ta2": -0.32, "Ta3": -0.06, "Cr": -0.71, "Fe1": 1.61, "Fe2": 1.44}, "spin_polarisation_at_fermi_level_percent": 62, "with_spin_orbit": {"sizes_of_spin_moments_μB": {"Ta": {"from": 0.06, "to": 0.32}, "Cr": 0.68, "Fe": {"from": 1.44, "to": 1.63}}, "net_spin_moment_μB_per_formula_unit": 3.18}, "without_it_on_the_same_k_points": {"sizes_of_spin_moments_μB": {"Ta": {"from": 0.06, "to": 0.33}, "Cr": 0.71, "Fe": {"from": 1.43, "to": 1.62}}, "net_spin_moment_μB_per_formula_unit": 3.08}, "list_of_orders": [{"order": "the ground state's order (spins opposed in none of the Fe1–Fe2 pairs at 3.05 Å, none of the Fe1–Fe1 pairs at 3.08 Å and all of the Cr–Fe2 pairs at 3.08 Å)", "energy_meV_per_magnetic_atom": 0}, {"order": "spins opposed in all of the Fe1–Fe2 pairs at 3.05 Å, none of the Fe1–Fe1 pairs at 3.08 Å and all of the Cr–Fe2 pairs at 3.08 Å", "energy_meV_per_magnetic_atom": 9.2}, {"order": "spins opposed in half of the Fe1–Fe2 pairs at 3.05 Å, none of the Fe1–Fe1 pairs at 3.08 Å and half of the Cr–Fe2 pairs at 3.08 Å (0.4 μB on Cr)", "energy_meV_per_magnetic_atom": 10.2}]}, "ground_state": {"method": "r²SCAN", "program": "dft", "energy_above_hull_meV_per_atom": 49}, "notes_on_the_results": {"notes": ["By their coarse meshes of k-points, the list's energies can be several meV off.", "Spins are parallel out to 3.06 Å, and opposed in all of the Cr–Fe2 pairs at 3.08 Å and in none of the Fe1–Fe2 pairs at 4.32 Å.", "This is the lowest state found from 36 collinear starts. The list's distances and energies, per Cr or Fe atom, are from rougher runs with fewer k-points, on the structure relaxed from parallel spins. Some spins of a parallel start turned over by themselves, so there is no relaxed parallel state to compare with. The list leaves out further states, from +13.0 up."]}}